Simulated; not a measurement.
{"formula": "Ca3Fe2Sn7", "space_group": "Cmmm", "property": "Bader charges", "method": {"name": "r²SCAN, with Bader's analysis of the density", "program": "our DFT code", "known_error": "In our tests on over 100 crystals, our DFT code's and VASP's mean charges of an element differed by 0.01 e in the median, and by about 0.3 e at most, in perchlorates, where our DFT code's match a calculation with all the electrons."}, "notes": ["Sites are numbered by element in the order of the structure's list, and are given only where an element's atoms differ by 0.05 e or more.", "A Bader charge is not an oxidation state: in a salt it's usually smaller, and in an alloy it also counts how the atoms share the space.", "Our own script averages the atoms' charges, and gives any maximum of the density on a bond between two like atoms of a non-metal or metalloid to those atoms.", "Electrons between the atoms, as in an electride, count as an atom's unless the density has a maximum there.", "The values leave out spin–orbit coupling.", "The remaining notes are on the crystal's structure and ground state.", "r²SCAN puts the magnetic metals Cr, Fe and Co too low in energy beside many of their compounds, so one that has been made can seem unstable, most of all where that element is among its competing phases. r²SCAN puts grey tin, the reference for Sn, about 0.1 eV per atom too far below white tin, the metal (against the real difference in Mehl et al., arXiv:2010.07168). So a metal's formation energy can be about 0.1 eV too high for each Sn atom, as our fit to measured intermetallics also finds, with a wide scatter. That changes its energy above the hull only where elemental Sn is a competing phase.", "r²SCAN can give a metal moments that are too large, or that the real one lacks, and can choose the wrong order."], "caution": "The crystal's structure or ground state is in some doubt; see the notes after the results.", "values": {"mean_charges_e": {"Ca": 1.39, "Fe": -0.17, "Sn": -0.55}, "charges_of_unlike_sites_e": {"Ca1": 1.33, "Ca2": 1.41, "Sn1": -0.45, "Sn2": -0.89, "Sn3": -0.4, "Sn4": -0.4}, "mean_basin_volumes_Å3": {"Ca": 15.3, "Fe": 17.3, "Sn": 31.5}}, "structure": {"cell": {"a": 4.604, "b": 27.797, "c": 4.707}, "sites": [["Ca", "2a", 0, 0, 0], ["Ca", "4j", 0, 0.316, 0.5], ["Fe", "4i", 0, 0.1273, 0], ["Sn", "2c", 0.5, 0, 0.5], ["Sn", "4i", 0, 0.2184, 0], ["Sn", "4i", 0, 0.4129, 0], ["Sn", "4j", 0, 0.0881, 0.5]], "relaxed_in": "r²SCAN", "starting_structure": "a guess, made by putting other elements into a known structure and scaling its cell"}, "ground_state": {"method": "r²SCAN", "program": "our DFT code", "energy_above_hull_meV_per_atom": 149, "magnetic_order": "antiferromagnetic"}, "notes_on_the_results": {"notes": ["The remaining notes are on the crystal's structure and ground state.", "In its magnetic order, a distortion strains the crystal by up to 0.2% and shifts atoms by up to 0.03 Å, which is averaged out in the structure that is given."]}, "run_times": {"this_property": ["Our DFT code, r²SCAN single point with Bader charges (24 atoms, 168 k-points, spin-polarised): 2.9 min on 16 vCPUs (AMD EPYC)."]}}